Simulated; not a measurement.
{"formula": "MnTeS2", "space_group": "P2/m", "property": "band gap", "method": {"name": "HSE06, without phonons or spin–orbit coupling", "program": "dft", "known_error": "In our tests HSE06 left no gap in two magnets that are measured to have one of about 1 eV or more."}, "notes": ["The calculation keeps the crystal's symmetry, so it could miss a gap that needs orbitals or charges to order, or atoms to pair.", "The remaining notes are on the crystal's structure and ground state.", "Without a U, r²SCAN+rVV10 can turn an insulating sulfide or selenide with moments into a metal, as r²SCAN did GaV₄S₈ in our tests, though most such metals had no gap in HSE06 either.", "r²SCAN+rVV10 can give a metal moments that are too large, or that the real one lacks, and can choose the wrong order."], "caution": "The crystal's structure or ground state is in some doubt; see the notes after the results.", "values": {"band_gap_eV": 0.0}, "structure": {"cell": {"a": 5.776, "b": 6.568, "c": 10.018, "beta": 100.61}, "sites": [["Mn", "1a", 0, 0, 0], ["Mn", "1b", 0, 0.5, 0], ["Mn", "2j", 0.5, 0.2479, 0], ["Te", "4o", 0.263, 0.2746, 0.4485], ["S", "2m", 0.374, 0, 0.1367], ["S", "2n", 0.3759, 0.5, 0.1336], ["S", "4o", 0.1249, 0.2499, 0.8638]], "relaxed_in": "r²SCAN+rVV10", "starting_structure": "a calculated one from the Alexandria database"}, "ground_state": {"method": "r²SCAN+rVV10", "program": "dft", "energy_above_hull_meV_per_atom": 56, "band_gap_eV": 0.0, "band_gap_with_spin_orbit_eV": 0.0, "magnetic_order": "ferrimagnetic", "kind_of_order_is_decided_in_this_method": false}, "notes_on_the_results": {"notes": ["Neither spin has a gap at the Fermi level in HSE06.", "The remaining notes are on the crystal's structure and ground state.", "The crystal's relaxation began in space group Cm with 8 atoms in the primitive cell, and didn't keep that symmetry.", "The magnetic order is undecided, since a start with parallel spins from this structure ends lower.", "Against the structure on which the magnetic orders were first compared, the lowest one's relaxation strains the crystal by up to 9.0% and shifts atoms by up to 0.86 Å.", "Relaxed from the crystal's structure, a start with parallel spins ends as low or lower, so the magnetic order is in doubt."]}, "run_times": {"this_property": ["HSE06 single point with band energies, 2 runs (16 atoms, 40 k-points, bands at 12 k-points, spin-polarised): 90 s to 1.9 min each on 32 vCPUs (AMD EPYC).", "PBEsol+U single point, 6 runs (16 atoms, 12 k-points, spin-polarised): 18 to 25 s each on 4 vCPUs (AMD EPYC), summing to 2.2 min.", "PBEsol+U search for the lowest filling of the orbitals (16 atoms, 12 k-points, spin-polarised, light settings): 73 s on 4 vCPUs (AMD EPYC).", "Together these used 2.1 vCPU-hours."]}}